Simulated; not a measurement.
{"formula": "Pu3Sb", "space_group": "Pm-3m", "property": "electric field gradients and quadrupole couplings", "method": {"name": "r²SCAN+rVV10", "program": "dft", "known_error": "In our tests on 74 crystals, none a known magnet or with a U, 83 quadrupole couplings lay typically 10% from the measured ones, but small ones can be far off, and in four salts with nearly degenerate d orbitals Fe's Mössbauer splittings were mostly 1.6 to 3 times too large."}, "notes": ["The gradients are for atoms at rest. Vzz is the tensor's principal value of largest size, in 10²¹ V/m², and η its asymmetry.", "Nothing at Pu counts as a value, since the f shell may be partly filled, and this calculation can't be relied on for which of its orbitals are filled.", "Vzz at other sites: Sb 0 by symmetry.", "Spin–orbit coupling is left out, which can move the gradients at and beside Pu and Sb. In our tests it moved some heavy elements' by next to nothing, and Bi's in Bi₂Se₃ by over half.", "The gradients are those of the magnetic state, whose order, uneven filling of the orbitals or slight distortion can give a site a gradient or an asymmetry that the structure's symmetry forbids.", "The remaining notes are on the crystal's structure and ground state.", "A partly filled 5f shell has several states in r²SCAN, and a calculation can end in one that is up to 0.1 eV per atom above the lowest, with another gap and another ranking of the magnetic orders. In our tests, r²SCAN's volumes for metals with moments on plutonium ran from 6% too small to 10% too large.", "The ground state's moments on plutonium are the spins alone, without the orbital moments that spin–orbit coupling brings. The real moments on plutonium, and their order, may be quite different, and in many such metals they vanish.", "DFT can miss strong correlation in the 5f bands of plutonium, so the real states at the Fermi level may be quite different.", "r²SCAN+rVV10 can give a metal moments that are too large, or that the real one lacks, and can choose the wrong order."], "caution": "Some of these results are doubtful; see the notes after them.", "structure": {"cell": {"a": 4.73}, "sites": [["Pu", "3c", 0, 0.5, 0.5], ["Sb", "1a", 0, 0, 0]], "relaxed_in": "r²SCAN+rVV10", "starting_structure": "a calculated one from the Alexandria database"}, "values": {"sites": null}, "ground_state": {"method": "r²SCAN+rVV10", "program": "dft", "energy_above_hull_meV_per_atom": 0, "magnetic_order": "ferromagnetic"}, "notes_on_the_results": {"notes": ["At Pu, Vzz = +17.2 along ⟨100⟩ and η = 0.", "At another element's site that isn't called unsure, a coarser mesh of k-points may change the gradient by up to a quarter, or by 0.04 × 10²¹ V/m² where it is small.", "The remaining notes are on the crystal's structure and ground state.", "Spin–orbit coupling takes the ground state's density of states at the Fermi level from 3.00 to 1.58 per eV per atom. So large a change may come from a sharp peak, and is then unreliable."]}, "run_times": {"this_property": ["r²SCAN+rVV10 single point with electric field gradients, 2 runs (4 atoms, spin-polarised, 800 eV cutoff): 50 s (3,456 k-points) and 1.9 min (9,826 k-points) on 16 vCPUs (Intel Xeon)."]}}